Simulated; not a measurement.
{"formula": "C12H14N2O3", "space_group": "P-1", "property": "spin–orbit splittings at the band edges", "method": {"name": "r²SCAN with spin–orbit coupling", "program": "dft", "known_error": "In our tests on 11 semiconductors with no atom heavier than tellurium, r²SCAN's split-off energies were typically 5% under the measured ones (in Carrier and Wei, arXiv:cond-mat/0403409), while its gaps are usually too narrow, and its spin splittings have had only one test against measurement (Sakano et al., arXiv:1205.3005)."}, "notes": ["The bands, and so the gap, were made self-consistent with spin–orbit coupling, with no atom moved.", "The crystal has an inversion, which with time reversal keeps every level twofold, so no band's spins are split.", "Coordinates of k are in the reciprocal axes of the conventional cell.", "The remaining notes are on the crystal's structure and ground state.", "In a crystal of molecules, the gap in r²SCAN+rVV10 was typically 35 to 45% narrower than by G₀W₀ in our tests."], "caution": "The crystal's structure or ground state is in some doubt; see the notes after the results.", "values": {"r²SCAN_gap_without_the_coupling_eV": 2.01, "r²SCAN_gap_with_the_coupling_eV": 2.01, "valence_top_at": "zone-boundary point k = (0.5, 0, 0.5)", "conduction_bottom_at": "near k = (0.38, 0.04, −0.12)", "valence_spin_splitting_meV": 0, "valence_spin_splitting_coefficient_α_eV_Å": 0, "conduction_spin_splitting_meV": 0, "conduction_spin_splitting_coefficient_α_eV_Å": 0}, "structure": {"cell": {"a": 5.312, "b": 10.093, "c": 10.085, "alpha": 81.42, "beta": 78.33, "gamma": 84.87}, "sites": [["C", "2i", 0.0228, 0.4035, 0.2657], ["C", "2i", 0.0406, 0.6476, 0.2324], ["C", "2i", 0.1301, 0.3462, 0.8601], ["C", "2i", 0.1201, 0.5173, 0.2937], ["C", "2i", 0.0982, 0.8885, 0.1706], ["C", "2i", 0.125, 0.7817, 0.4021], ["C", "2i", 0.153, 0.5852, 0.82], ["C", "2i", 0.2288, 0.4596, 0.884], ["C", "2i", 0.3081, 0.0038, 0.3216], ["C", "2i", 0.3064, 0.981, 0.1761], ["C", "2i", 0.337, 0.8694, 0.4103], ["C", "2i", 0.33, 0.4943, 0.3716], ["H", "2i", 0.0635, 0.1692, 0.5588], ["H", "2i", 0.0927, 0.0615, 0.7983], ["H", "2i", 0.0937, 0.3059, 0.3084], ["H", "2i", 0.137, 0.685, 0.465], ["H", "2i", 0.1174, 0.8665, 0.0662], ["H", "2i", 0.1254, 0.0563, 0.3623], ["H", "2i", 0.1953, 0.2501, 0.9088], ["H", "2i", 0.2748, 0.0763, 0.1128], ["H", "2i", 0.3253, 0.8816, 0.5174], ["H", "2i", 0.3655, 0.4514, 0.9514], ["H", "2i", 0.4505, 0.579, 0.366], ["H", "2i", 0.4623, 0.0683, 0.322], ["H", "2i", 0.5245, 0.8181, 0.3765], ["H", "2i", 0.4941, 0.9365, 0.1309], ["O", "2i", 0.1681, 0.8141, 0.7973], ["O", "2i", 0.3796, 0.386, 0.4359], ["O", "2i", 0.4226, 0.6916, 0.9159], ["N", "2i", 0.1258, 0.7618, 0.2604], ["N", "2i", 0.2542, 0.7037, 0.8456]], "relaxed_in": "r²SCAN+rVV10", "starting_structure": "a measured one from the Crystallography Open Database"}, "ground_state": {"method": "r²SCAN+rVV10", "program": "dft", "energy_above_hull_meV_per_atom": 289, "magnetic_order": "none"}, "notes_on_the_results": {"notes": ["Without the coupling, neither edge is a threefold level that lies clear of the other bands, so no split-off energy is given.", "The remaining notes are on the crystal's structure and ground state.", "Its volume ends 9% smaller and its cell's a ends 7% shorter than in the measured structure from which it began. The calculation leaves out thermal and zero-point expansion."]}, "run_times": {"this_property": ["r²SCAN single point, 2 runs (62 atoms): 9 s (20 k-points) and 17 s (84 k-points) on 16 vCPUs.", "r²SCAN single point with band energies, 3 runs (62 atoms, 20 k-points): from 10 s (bands at 15 k-points) to 23 s (bands at 75 k-points) on 16 vCPUs (AMD EPYC), summing to 53 s.", "r²SCAN+SOC single point with band energies (62 atoms, 20 k-points, with a search for the band edges over many further k-points): 20 s on 16 vCPUs (AMD EPYC).", "Together these used 26 vCPU-minutes."]}}